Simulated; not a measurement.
{"formula": "Mg2ZrZn", "space_group": "P4mm", "property": "plasma frequency and Fermi velocity", "method": {"name": "r²SCAN", "program": "The DFT code and BoltzTraP2 26.3.1", "known_error": "In our tests on 28 metals, its plasma frequencies missed the measured ones by 13% in the median and were mostly too high, most of all in the magnets Fe and FeSn, at 1.7 and 2.6 times the measured."}, "notes": ["BoltzTraP2 interpolated the bands from 243 irreducible k-points. The sums over the Fermi surface are at 300 K, without spin–orbit coupling. The plasma frequency is Drude's, unscreened. All electrons are taken to have one mean free path λ, which isn't calculated. Correlations that make electrons heavier are left out."], "structure": {"cell": {"a": 3.128, "c": 8.218}, "sites": [["Mg", "1a", 0, 0, 0], ["Mg", "1b", 0.5, 0.5, 0.2789], ["Zr", "1a", 0, 0, 0.5652], ["Zn", "1b", 0.5, 0.5, 0.7873]], "relaxed_in": "r²SCAN", "starting_structure": "a calculated one from the Alexandria database"}, "values": {"plasma_frequency_eV": 4.44, "rms_fermi_velocity_1e5_m_per_s": 5.6, "resistivity_times_mean_free_path_1e-16_ohm_m2": 14.9, "lowest_plasma_frequency_eV": 2.68, "highest_plasma_frequency_eV": 5.1, "resistivity_times_mean_free_path_along_best_axis_1e-16_ohm_m2": 11.4, "resistivity_times_mean_free_path_along_worst_axis_1e-16_ohm_m2": 37.7}, "ground_state": {"method": "r²SCAN", "program": "dft", "energy_above_hull_meV_per_atom": 43, "magnetic_order": "none"}, "notes_on_the_results": {"notes": ["The plasma frequency is 5.10 eV in the ab plane and 2.68 along c, with a root mean square of 4.44. On their own k-mesh, these sums have 0.48 states per eV and atom at the Fermi level.", "The resistivity times λ is 11.4 × 10⁻¹⁶ Ω m² in the ab plane and 37.7 along c, with a harmonic mean of 14.9."]}, "run_times": {"this_property": ["r²SCAN single point with band energies, 3 runs (4 atoms, 588 k-points): from 13 s (bands at 105 k-points) to 20 s (bands at 320 k-points) on 4 vCPUs (AMD EPYC), summing to 46 s.", "BoltzTraP2, band interpolation and Boltzmann transport, 2 runs (4 atoms, 3 bands): 5 s (105 irreducible k-points) and 5 s (243 irreducible k-points) on 4 vCPUs (AMD EPYC).", "Together these used 3.7 vCPU-minutes."]}}